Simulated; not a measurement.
{"formula": "Hf4Fe3Ru", "space_group": "P4/mmm", "property": "plasma frequency and Fermi velocity", "method": {"name": "r²SCAN", "program": "The DFT code and BoltzTraP2 26.3.1", "known_error": "In our tests on 28 metals, its plasma frequencies missed the measured ones by 13% in the median and were mostly too high, most of all in the magnets Fe and FeSn, at 1.7 and 2.6 times the measured."}, "notes": ["BoltzTraP2 interpolated the bands from 600 irreducible k-points. The sums over the Fermi surface are at 300 K, without spin–orbit coupling. The plasma frequency is Drude's, unscreened. All electrons are taken to have one mean free path λ, which isn't calculated. Correlations that make electrons heavier are left out.", "These are the figures of the magnetic order that is given, and can change much with that order.", "The remaining notes are on the crystal's structure and ground state.", "r²SCAN puts the magnetic metals Cr, Fe and Co too low in energy beside many of their compounds, so one that has been made can seem unstable, most of all where that element is among its competing phases.", "r²SCAN can give a metal moments that are too large, or that the real one lacks, and can choose the wrong order."], "values": {"plasma_frequency_eV": 3.14, "rms_fermi_velocity_1e5_m_per_s": 5.28, "resistivity_times_mean_free_path_1e-16_ohm_m2": 27.2, "lowest_plasma_frequency_eV": 2.27, "highest_plasma_frequency_eV": 3.5, "resistivity_times_mean_free_path_along_best_axis_1e-16_ohm_m2": 21.7, "resistivity_times_mean_free_path_along_worst_axis_1e-16_ohm_m2": 54.4}, "structure": {"cell": {"a": 3.174, "c": 12.56}, "sites": [["Hf", "2g", 0, 0, 0.1232], ["Hf", "2g", 0, 0, 0.3697], ["Fe", "1c", 0.5, 0.5, 0], ["Fe", "2h", 0.5, 0.5, 0.2475], ["Ru", "1d", 0.5, 0.5, 0.5]], "relaxed_in": "r²SCAN", "starting_structure": "a calculated one from the Alexandria database"}, "ground_state": {"method": "r²SCAN", "program": "dft", "energy_above_hull_meV_per_atom": 48, "magnetic_order": "antiferromagnetic"}, "notes_on_the_results": {"notes": ["The plasma frequency is 3.50 eV in the ab plane and 2.27 along c, with a root mean square of 3.14. On their own k-mesh, these sums have 0.21 states per eV and atom at the Fermi level.", "The resistivity times λ is 21.7 × 10⁻¹⁶ Ω m² in the ab plane and 54.4 along c, with a harmonic mean of 27.2."]}, "run_times": {"this_property": ["r²SCAN single point with band energies, 8 runs (16 atoms, 392 k-points, spin-polarised): from 62 s (bands at 49 k-points) to 2.2 min (bands at 320 k-points) on 16 vCPUs (AMD EPYC), summing to 14 min.", "BoltzTraP2, band interpolation and Boltzmann transport, 4 runs (16 atoms, 26 bands): from 7 s (49 irreducible k-points) to 13 s (600 irreducible k-points) on 4 vCPUs (Intel Xeon), summing to 36 s.", "Together these used 3.7 vCPU-hours."]}}